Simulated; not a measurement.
{"conductor": "Rh (fcc)", "boundary": "Σ11 (113)[1-10] symmetric tilt boundary", "disorientation_deg": 50.5, "guest": "Mg", "series": ["The resistance that guests add to the Σ11 (113)[1-10] symmetric tilt boundary of Rh (fcc)", "The resistance that Mg adds to conductors' grain boundaries"], "method": "Landauer transmission at zero bias between two semi-infinite perfect crystals, from plane-wave PAW DFT in our DFT code, in r²SCAN, PBEsol and LAK (the meta-GGA of Lebeda, Aschebrock and Kümmel), all on one structure. The junction's potential comes from a slab of 45 atoms, with about 15 Å or more of each crystal, k-points that span 38 Å or more, a Gaussian smearing of 0.1 eV and no search for lower electronic states. Each crystal's potential comes from a bulk run of its own. The plane waves fade out smoothly around 450 eV in r²SCAN, 360 eV in PBEsol and 570 eV in LAK. The conductance per area, G, is averaged over the electrons' energies at 300 K, with the atoms at rest, and is summed over 1,203 inequivalent k-points in r²SCAN, which the program refined. With G₁ and G₂ the perfect crystals' ballistic conductances, the specific resistance is 1/G − (1/G₁ + 1/G₂)/2, a formula that takes the arriving electrons' directions to be randomised. 1 fΩ m² is 10⁻¹⁵ Ω m². Those sizes and methods are of the cell with 8.35 guests per nm². The clean boundary has the same cutoffs, in its own repeat.", "structure_found_by": "The clean boundary is flat, ordered and at 0 K. 3,020 trials on interatomic potentials, ranked by the learned potential PET-MAD, proposed its forms. r²SCAN relaxed the best in a periodic bicrystal, whose boundaries are about 14 Å apart, and this is the lowest that ended soundly, or the simplest that ties with it. It was then set between two perfect crystals at r²SCAN's lattice, which were held at the offset of that bicrystal's grains, and r²SCAN relaxed the 22 Å between them again, in a slab with about 7 Å or more of each. At 1.19 guests per nm², a learned potential proposed the guest's sites, r²SCAN relaxed 4 of them, and the lowest sound one was taken. Each denser cell starts from that site in a smaller repeat, with no new search, so it needn't be the lowest form at its coverage, and whether it would form wasn't calculated. Every cell was relaxed as a bicrystal with guests at one of its two boundaries, whose grains could part and slide, and then between perfect crystals as the clean one was. The guests are an ordered array, and not a random one. The dilute guest had no moment over 0.1 μB, so no cell has spin.", "tests": "On 15 ordered grain boundaries in 11 conductors, 25 Å of each crystal in the slab changed the resistance by at most 0.5%. Relaxing a region about 10 Å thicker around each of those boundaries changed its resistance by at most 2%. As a second code, SIESTA with TBtrans repeated 200 of our smaller ordered boundaries in PBEsol, on the same structures and by the same formula. Of those, 95 had a guest, and 183 were drawn at random. It gave no result on 2 more. Our DFT code's whole resistance differed from SIESTA's by a median 1.3%, and by at most 20%. In seven null tests, in which the guest was the host's own atom in a shaken supercell, the resistance came within 1.5% of the clean boundary's, and our margin for a real change is twice that. Without the refined run, what the guests add in the main method moved by a median 0.2% of the clean boundary's resistance, and by at most 3%, in 51 cells of 19 cases. A null test at copper's coherent twin was then 3.6% off, so without that run the margin is 7% at a boundary that reflects under a tenth.", "lab_check": "We found no usable measurement of what a known amount of an impurity adds to a boundary's resistance. On elemental metals' clean boundaries this method missed its lab check, as in earlier studies, since real polycrystals resisted up to several times as much.", "the_dilute_site": {"about": "In r²SCAN, PBEsol and RPBE, on r²SCAN's structures, scaled to each method's lattice, at a fixed length and at 0 K. A negative energy favours the boundary over the guest's lowest site in the bulk. In 20 tests, twice the area moved such an energy by about 0.04 eV on average (3 to 6% of the mean size), and by 0.2 eV at most. The lab check above isn't of these energies.", "sort": "in place of Rh", "distance_from_the_boundary's_plane_A": 0.0, "segregation_energy_eV": {"r²SCAN": -0.2, "PBEsol": -0.23, "RPBE": -0.21}}, "by_coverage": [{"guests_per_nm2": 1.19, "guests'_spacing_along_their_rows_and_between_those_A": [8.9, 9.4], "doubts": ["Some of these results are doubtful; see the notes after them."], "results": {"r²SCAN": {"specific_resistance_fOhm_m2": 0.261, "conductance_per_fOhm_m2": 1.462, "perfect_crystal's_ballistic_conductance_per_fOhm_m2": 2.36, "percent_of_channels_reflected": 38.1, "program's_estimate_of_the_k_sum's_error_in_the_conductance_percent": 0.9}, "PBEsol": {"specific_resistance_fOhm_m2": 0.268, "conductance_per_fOhm_m2": 1.441, "perfect_crystal's_ballistic_conductance_per_fOhm_m2": 2.35, "percent_of_channels_reflected": 38.7, "program's_estimate_of_the_k_sum's_error_in_the_conductance_percent": 1.0}, "LAK": {"specific_resistance_fOhm_m2": 0.252, "conductance_per_fOhm_m2": 1.485, "perfect_crystal's_ballistic_conductance_per_fOhm_m2": 2.38, "percent_of_channels_reflected": 37.5, "program's_estimate_of_the_k_sum's_error_in_the_conductance_percent": 0.9}}, "clean_boundary's_specific_resistance_fOhm_m2": {"r²SCAN": 0.194, "PBEsol": 0.201, "LAK": 0.186}, "added_resistance_fOhm_m2": {"r²SCAN": 0.066, "PBEsol": 0.067, "LAK": 0.066}, "added_as_percent_of_the_clean": {"r²SCAN": 34, "PBEsol": 33, "LAK": 36}, "agreement": "All 3 methods with a value have it raise the resistance, by 33% to 36%.", "in_r²SCAN": {"guest's_neighbours_within_1.25_times_its_shortest_bonds_A": {"Rh": [2.72, 2.72, 2.73, 2.73, 2.73, 2.73, 2.73, 2.73, 2.8, 2.8, 2.8, 2.8]}, "widening_over_the_clean_boundary_A": 0.01, "grains'_slide_from_the_start_A": 0.0, "largest_change_in_a_distance_under_3.5_A_from_the_start_A": 0.01, "guest's_Bader_charge_e": 1.61}, "notes_on_the_results": {"doubts": ["In r²SCAN and PBEsol and LAK this cell or the clean one lacks the second, refined self-consistent run, so their difference is less sure."]}}, {"guests_per_nm2": 2.78, "guests'_spacing_along_their_rows_and_between_those_A": [6.0, 6.0], "doubts": ["Some of these results are doubtful; see the notes after them."], "results": {"r²SCAN": {"specific_resistance_fOhm_m2": 0.391, "conductance_per_fOhm_m2": 1.229, "perfect_crystal's_ballistic_conductance_per_fOhm_m2": 2.36, "percent_of_channels_reflected": 48.0, "program's_estimate_of_the_k_sum's_error_in_the_conductance_percent": 0.9}, "PBEsol": {"specific_resistance_fOhm_m2": 0.402, "conductance_per_fOhm_m2": 1.207, "perfect_crystal's_ballistic_conductance_per_fOhm_m2": 2.34, "percent_of_channels_reflected": 48.5, "program's_estimate_of_the_k_sum's_error_in_the_conductance_percent": 0.9}, "LAK": {"specific_resistance_fOhm_m2": 0.376, "conductance_per_fOhm_m2": 1.258, "perfect_crystal's_ballistic_conductance_per_fOhm_m2": 2.38, "percent_of_channels_reflected": 47.3, "program's_estimate_of_the_k_sum's_error_in_the_conductance_percent": 0.8}}, "clean_boundary's_specific_resistance_fOhm_m2": {"r²SCAN": 0.194, "PBEsol": 0.201, "LAK": 0.186}, "added_resistance_fOhm_m2": {"r²SCAN": 0.196, "PBEsol": 0.2, "LAK": 0.19}, "added_as_percent_of_the_clean": {"r²SCAN": 101, "PBEsol": 100, "LAK": 102}, "agreement": "All 3 methods with a value have it raise the resistance, by 100% to 102%.", "in_r²SCAN": {"guest's_neighbours_within_1.25_times_its_shortest_bonds_A": {"Rh": [2.7, 2.7, 2.73, 2.73, 2.74, 2.74, 2.74, 2.74, 2.81, 2.81, 2.81, 2.81]}, "widening_over_the_clean_boundary_A": 0.03, "grains'_slide_from_the_start_A": 0.0, "largest_change_in_a_distance_under_3.5_A_from_the_start_A": 0.07, "guest's_Bader_charge_e": 1.61}, "notes_on_the_results": {"doubts": ["In r²SCAN and PBEsol and LAK this cell or the clean one lacks the second, refined self-consistent run, so their difference is less sure."]}}, {"guests_per_nm2": 8.35, "guests'_spacing_along_their_rows_and_between_those_A": [2.7, 4.5], "doubts": ["Some of these results are doubtful; see the notes after them."], "results": {"r²SCAN": {"specific_resistance_fOhm_m2": 0.713, "conductance_per_fOhm_m2": 0.8795, "perfect_crystal's_ballistic_conductance_per_fOhm_m2": 2.36, "percent_of_channels_reflected": 62.7, "program's_estimate_of_the_k_sum's_error_in_the_conductance_percent": 0.8}, "PBEsol": {"specific_resistance_fOhm_m2": 0.706, "conductance_per_fOhm_m2": 0.8831, "perfect_crystal's_ballistic_conductance_per_fOhm_m2": 2.34, "percent_of_channels_reflected": 62.3, "program's_estimate_of_the_k_sum's_error_in_the_conductance_percent": 0.7}, "LAK": {"specific_resistance_fOhm_m2": 0.703, "conductance_per_fOhm_m2": 0.8905, "perfect_crystal's_ballistic_conductance_per_fOhm_m2": 2.38, "percent_of_channels_reflected": 62.6, "program's_estimate_of_the_k_sum's_error_in_the_conductance_percent": 0.8}}, "clean_boundary's_specific_resistance_fOhm_m2": {"r²SCAN": 0.194, "PBEsol": 0.201, "LAK": 0.186}, "added_resistance_fOhm_m2": {"r²SCAN": 0.518, "PBEsol": 0.505, "LAK": 0.517}, "added_as_percent_of_the_clean": {"r²SCAN": 267, "PBEsol": 251, "LAK": 278}, "agreement": "All 3 methods with a value have it raise the resistance, by 251% to 278%.", "in_r²SCAN": {"guest's_neighbours_within_1.25_times_its_shortest_bonds_A": {"Mg": [2.69, 2.69], "Rh": [2.73, 2.73, 2.77, 2.77, 2.77, 2.77, 2.78, 2.78, 2.78, 2.78]}, "widening_over_the_clean_boundary_A": 0.1, "grains'_slide_from_the_start_A": 0.0, "largest_change_in_a_distance_under_3.5_A_from_the_start_A": 0.06, "guest's_Bader_charge_e": 1.58}, "notes_on_the_results": {"doubts": ["In r²SCAN and PBEsol and LAK this cell or the clean one lacks the second, refined self-consistent run, so their difference is less sure."]}}], "the_boundary": {"about": "In r²SCAN, for the clean boundary in the periodic bicrystal. A bond joins atoms within 3.24 Å. An atom is disturbed if its neighbours lie, as a root mean square, over a tenth of the shortest bond from their places in either grain.", "lattice_constants_A": [3.801, 3.801, 3.801], "energy_J_m2": 0.515, "excess_volume_A3_per_A2": 0.12, "repeat's_area_A2": 12.0, "the_boundary's_plane_is": "a mirror", "disturbed_atoms_per_nm2": 25.0, "net_bonds_missing_per_nm2": 8.3, "shortest_distances_A": {"bicrystal": {"Rh–Rh": 2.53}, "bulk": {"Rh–Rh": 2.69}}}, "structure_at_8.35_guests_per_nm2": {"guest's_place_among_the_atoms_between_counted_from_0": 9, "repeat_in_the_plane_A": [[2.6874, 0.0, 0.0], [1.3437, 4.4566, 0.0]], "lower_crystal": {"fills_the_heights_below_A": 2.925, "vectors_A": [[-2.6874, 0.0, 0.0], [1.3437, -4.4566, 0.0], [1.3437, -2.0257, 1.1459]], "atoms_A": [["Rh", 1.342, 0.002, 6.936]]}, "atoms_between_A": [["Rh", 1.342, 1.623, 3.509], ["Rh", 1.342, 4.055, 4.646], ["Rh", 2.685, 2.033, 5.791], ["Rh", 1.342, 0.007, 6.946], ["Rh", 1.342, 2.439, 8.081], ["Rh", 2.685, 0.404, 9.211], ["Rh", 2.685, 2.839, 10.404], ["Rh", 1.341, 0.837, 11.521], ["Rh", 1.341, 3.267, 12.632], ["Mg", 2.685, 1.215, 13.92], ["Rh", 1.342, 3.267, 15.208], ["Rh", 1.342, 0.837, 16.319], ["Rh", 2.685, 2.839, 17.436], ["Rh", 2.685, 0.404, 18.629], ["Rh", 1.341, 2.439, 19.759], ["Rh", 1.341, 0.006, 20.894], ["Rh", 2.685, 2.032, 22.049], ["Rh", 1.341, 4.055, 23.194], ["Rh", 1.341, 1.623, 24.331]], "upper_crystal": {"fills_the_heights_above_A": 24.914, "vectors_A": [[2.6874, 0.0, 0.0], [-1.3437, 4.4566, 0.0], [-1.3437, 2.0257, 1.1459]], "atoms_A": [["Rh", 1.34, 0.001, 20.904]]}}, "run_times": ["r²SCAN relaxation between two leads, in our DFT code, 2 runs (31 atoms): 23 to 77 s each on 16 vCPUs (AMD EPYC, Intel Xeon).", "r²SCAN relaxation of a bicrystal and its third vector, in our DFT code (168 atoms): 149 s on 32 vCPUs (AMD EPYC).", "r²SCAN relaxation of a bicrystal and its third vector, in our DFT code (168 atoms): 12 s on one H200.", "r²SCAN relaxation between two leads, in our DFT code, 2 runs (93 to 217 atoms): 556 to 696 s each on 32 vCPUs (Intel Xeon).", "r²SCAN transmission in our DFT code, 2 runs (135 to 315 atoms): 2,692 to 9,420 s each on 32 vCPUs (AMD EPYC 9755, Intel Xeon).", "PBEsol transmission in our DFT code, 2 runs (135 to 315 atoms): 3,995 to 18,939 s each on 32 vCPUs (Intel Xeon).", "LAK transmission in our DFT code (315 atoms): 578 s on one H100.", "r²SCAN transmission in our DFT code, 2 runs (45 atoms): 220 to 567 s each on 16 vCPUs (AMD EPYC).", "PBEsol transmission in our DFT code, 2 runs (45 atoms): 191 to 628 s each on 16 vCPUs (AMD EPYC).", "LAK transmission in our DFT code, 2 runs (45 atoms): 520 to 866 s each on 16 vCPUs (AMD EPYC, Intel Xeon).", "r²SCAN relaxation of a bicrystal and its third vector, in our DFT code, 4 runs (24 to 72 atoms): 20 to 81 s each on 16 vCPUs (AMD EPYC, Intel Xeon).", "LAK transmission in our DFT code (135 atoms): 1,525 s on 32 vCPUs (Intel Xeon)."]}